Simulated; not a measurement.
{"formula": "MoBr3", "space_group": "P6_3/mcm", "property": "electronic permittivity and Born charges", "method": {"name": "HSE06 perturbation theory, with the ions held, on the structure from r²SCAN+U+rVV10 (U = 2.7 eV on Mo), in its magnetic order", "program": "dft", "known_error": "In our tests of HSE06 on 15 magnetic insulators, beside four in which it gave no value or didn't finish, the electronic permittivity was typically 6% from the measured one, and no crystal's mean error was much over 10%, except in two compounds of Eu, whose values were 20 and 51% too high, but no tested crystal was made of layers or chains or had a moment on a 4d or 5d metal."}, "notes": ["The indices and the reflectance, at normal incidence, hold well below the gap and above the vibrations, and the polarisability is by Clausius and Mossotti's relation. A single permittivity is a mean over directions, and the single index and the reflectance follow from the mean electronic permittivity. The principal indices are listed lowest first, and the birefringence is their spread.", "Tensors have x along a and y in the plane of a and b, and a Born tensor is that of the atom at its site's listed position, with a row for each direction of the field.", "The structure's stability wasn't tested in HSE06.", "The remaining notes are on the crystal's structure and ground state.", "A real form can lie above another if it is made at high pressure or temperature. DFT can also misrank two forms, as r²SCAN puts rutile above anatase, and hcp Co above bcc.", "r²SCAN+U+rVV10 can choose the wrong magnetic order, or give one to a crystal that really has none."], "caution": "The crystal's structure or ground state is in some doubt; see the notes after the results.", "structure": {"cell": {"a": 6.557, "c": 6.422}, "sites": [["Mo", "2b", 0, 0, 0], ["Br", "6g", 0.3158, 0, 0.25]], "relaxed_in": "r²SCAN+U+rVV10 (U = 2.7 eV on Mo)", "starting_structure": "a calculated one from the Materials Project"}, "values": {"electronic_permittivity": 4.26, "refractive_index": 2.06, "principal_refractive_indices": [1.895, 1.895, 2.369], "birefringence": 0.474, "reflectance_below_the_gap": 0.121, "electronic_polarisability_Å3_per_formula_unit": 14.9, "electronic_permittivity_tensor": [[3.59, 0, 0], [0, 3.59, 0], [0, 0, 5.61]], "born_charges_e": [{"site": "Mo", "mean": 2.48, "tensor": [[1.78, 0, 0], [0, 1.78, 0], [0, 0, 3.87]]}, {"site": "Br", "mean": -0.83, "tensor": [[-1.04, 0, 0], [0, -0.14, 0], [0, 0, -1.29]]}]}, "ground_state": {"method": "r²SCAN+U+rVV10", "program": "dft", "energy_above_hull_meV_per_atom": 31, "magnetic_order": "antiferromagnetic"}, "notes_on_the_results": {"notes": ["The remaining notes are on the crystal's structure and ground state.", "The crystal's relaxation moved far from the starting structure.", "The crystal lies 31 meV per atom above another structure of this formula, one built by analogy with a form of CrBr₃, in space group R-3.", "A U works against bonds between atoms of Mo or W, and favours moments in their place. In this crystal, atoms of Mo or W have moments, and their polyhedra share edges or faces. Not all such neighbours really bond. But if these do, their moments, their couplings and the gap may be false, and a form with shorter bonds may be more stable.", "The gap in r²SCAN+U+rVV10 may be too narrow, but a U on Mo or W can also open a gap in a crystal that is really a metal."]}, "run_times": {"this_property": ["HSE06 single point (8 atoms, 3×3×3 k-mesh, spin-polarised): 12 s on 16 vCPUs (Intel Xeon).", "HSE06 DFPT permittivity and Born charges with their ground state (8 atoms, 3×3×3 k-mesh, further k-points of its own for the field's response, spin-polarised): 3.4 min on 32 vCPUs (Intel Xeon).", "Together these used 1.9 vCPU-hours."]}}